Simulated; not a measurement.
{"formula": "NiPd3", "space_group": "P6_3/mmc", "property": "electric field gradients and quadrupole couplings", "method": {"name": "r²SCAN", "program": "our DFT code", "known_error": "In our tests on 74 crystals, none a known magnet or with a U, 83 quadrupole couplings lay typically 10% from the measured ones, but small ones can be far off, and in four salts with nearly degenerate d orbitals Fe's Mössbauer splittings were mostly 1.6 to 3 times too large."}, "notes": ["The gradients are for atoms at rest. Vzz is the tensor's principal value of largest size. A coupling is the size of eQVzz/h, for the isotope's tabulated quadrupole moment Q (Stone, IAEA, INDC(NDS)-0833, 2021).", "The gradient at Ni is less sure than the known error says. In our repeats of gradients over 0.3 × 10²¹ V/m² that passed our other checks, our DFT code's and VASP's sizes differed by over a quarter at 17 of 48 sites of Ni and 12 of 44 of Ir, against 4% of all others.", "The gradients are those of the magnetic state, whose order, uneven filling of the orbitals or slight distortion can give a site a gradient or an asymmetry that the structure's symmetry forbids. Where it makes a site's atoms differ, the largest is given. An NQR line leaves out the hyperfine field of that order, which would split it.", "The remaining notes are on the crystal's structure and ground state.", "r²SCAN can give a metal moments that are too large, or that the real one lacks, and can choose the wrong order."], "caution": "Some of these results are doubtful; see the notes after them.", "values": {"sites": {"Ni": {"Vzz_1e21_V_per_m2": -0.29, "asymmetry": 0.0, "Vzz_axis": "along c", "isotope": "61Ni", "quadrupole_coupling_size_MHz": 1.13, "highest_NQR_line_MHz": 0.565}, "Pd": {"Vzz_1e21_V_per_m2": null}}}, "structure": {"cell": {"a": 5.449, "c": 4.414}, "sites": [["Ni", "2c", "1/3", "2/3", 0.25], ["Pd", "6h", 0.8306, 0.6612, 0.25]], "relaxed_in": "r²SCAN", "starting_structure": "a calculated one from the Open Quantum Materials Database"}, "ground_state": {"method": "r²SCAN", "program": "our DFT code", "energy_above_hull_meV_per_atom": 58, "magnetic_order": "ferromagnetic"}, "notes_on_the_results": {"notes": ["In 10²¹ V/m², Vzz comes out as −0.45 (asymmetry 0.91) at Pd. That isn't given as a value, since it changes much with the k-points.", "At Ni, a coarser mesh of k-points changes the gradient by 6%.", "By Löwdin's projections, Ni's d orbitals hold 8.59 electrons, and dxy + dx²−y² − (dxz + dyz)/2 − dz² is −0.01, with z along the axis of Vzz. These counts move charge from anions to cations, so they compare only between sites with like neighbours, and to about 0.03 electron. A positive imbalance makes Vzz more positive, but uneven p orbitals, which aren't counted, often outweigh it.", "Where the asymmetry is near 1, Vzz's sign and axis say little.", "The remaining notes are on the crystal's structure and ground state.", "The crystal lies 58 meV per atom above another structure of this formula, one built by analogy with a form of NiPdPt₂, in space group P4/mmm.", "A distortion to a lower symmetry shifts atoms by up to 0.05 Å, which is averaged out in the structure that is given."]}, "run_times": {"this_property": ["Our DFT code, r²SCAN single point with electric field gradients, 2 runs (16 atoms, spin-polarised): 37 s (450 k-points) and 69 s (972 k-points) on 16 vCPUs (AMD EPYC).", "Our DFT code, r²SCAN single point (16 atoms, 486 k-points, spin-polarised): 66 s on 16 vCPUs (AMD EPYC).", "Together these used 46 vCPU-minutes."]}}